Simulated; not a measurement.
{"series": "Ions by the loss of CO from Pt(CO)2L (L neutral), in the gas", "what_changes": "the ligand L", "about": "These values are gathered from the members' own records, and the series may have further members that aren't given here. A pair of members is compared in the methods that have both. The methods disagree on it if two put it in opposite orders, each by more than any stated margin, and it's otherwise too close to tell if one is within that margin. Signs are counted likewise. A percentage is null where the mean size is within the margin. Agreement between methods doesn't show that they're right.", "quantities": [{"quantity": "the threshold at 0 K of dissociative ionisation, in eV", "methods_and_checks": ["A threshold is the least energy that an electron has to bring for the parts at rest, with no barrier or resonance calculated, and a negative one means that the step gives out energy. Single points in PySCF, in a triple-zeta basis with diffuse functions (quadruple zeta for CCSD(T)), on ωB97X-D3(BJ) structures, with a shared spin–orbit shift and, unless the value is vertical, zero-point energy. A member may never have been made. Each ion has the lowest form that any start reached. Other isomers weren't searched for, and may lie lower. The check that follows covers only the members that are marked as within it. On 16 measured thresholds of dissociative ionisation (of halomethanes, three hydrides and three carbonyls), ωB97M-V is off by a mean of 0.25 eV (2.1%), which passes the limit of 3% that was set beforehand, as do its trends."], "members": [{"member": "e⁻ + Pt(C2H4)(CO)2 → Pt(C2H4)(CO)⁺ + CO + 2 e⁻ (L = C2H4, ethylene)", "ωB97M-V": 9.33, "PBE0-D3(BJ)": 9.8, "r²SCAN-D4": 10.15, "B2GP-PLYP-D3(BJ)": 9.87, "CCSD(T)": 9.64}, {"member": "e⁻ + Pt(vtms)(CO)2 → Pt(vtms)(CO)⁺ + CO + 2 e⁻ (L = vtms, vinyltrimethylsilane)", "note": "ωB97M-V lies 0.34 eV outside the other functionals' range for this value, so the main value is unsure. In smaller compounds of transition metals where it did so, CCSD(T) usually lay towards the others.", "ωB97M-V": 9.1, "PBE0-D3(BJ)": 9.44, "r²SCAN-D4": 9.63, "B2GP-PLYP-D3(BJ)": 9.57}, {"member": "e⁻ + Pt(C2Me2)(CO)2 → Pt(C2Me2)(CO)⁺ + CO + 2 e⁻ (L = C2Me2, 2-butyne)", "note": "ωB97M-V lies 0.46 eV outside the other functionals' range for this value, so the main value is unsure. In smaller compounds of transition metals where it did so, CCSD(T) usually lay towards the others.", "ωB97M-V": 9.03, "PBE0-D3(BJ)": 9.49, "r²SCAN-D4": 9.78, "B2GP-PLYP-D3(BJ)": 9.58}, {"member": "e⁻ + Pt(CO)3 → Pt(CO)2⁺ + CO + 2 e⁻ (L = CO, carbonyl)", "ωB97M-V": 9.62, "PBE0-D3(BJ)": 10.11, "r²SCAN-D4": 10.53, "B2GP-PLYP-D3(BJ)": 10.16, "CCSD(T)": 9.87}, {"member": "e⁻ + Pt(CO)2(CNMe) → Pt(CO)(CNMe)⁺ + CO + 2 e⁻ (L = CNMe, methyl isocyanide)", "ωB97M-V": 8.44, "PBE0-D3(BJ)": 8.91, "r²SCAN-D4": 9.31, "B2GP-PLYP-D3(BJ)": 8.97, "CCSD(T)": 8.71}, {"member": "e⁻ + Pt(CO)2(PF3) → Pt(CO)(PF3)⁺ + CO + 2 e⁻ (L = PF3, trifluorophosphine)", "note": "ωB97M-V lies 0.41 eV outside the other functionals' range for this value, so the main value is unsure. In smaller compounds of transition metals where it did so, CCSD(T) usually lay towards the others.", "ωB97M-V": 9.54, "PBE0-D3(BJ)": 9.95, "r²SCAN-D4": 10.3, "B2GP-PLYP-D3(BJ)": 10.02}, {"member": "e⁻ + Pt(CO)2(PH3) → Pt(CO)(PH3)⁺ + CO + 2 e⁻ (L = PH3, phosphine)", "ωB97M-V": 8.69, "PBE0-D3(BJ)": 9.14, "r²SCAN-D4": 9.52, "B2GP-PLYP-D3(BJ)": 9.21, "CCSD(T)": 8.95}, {"member": "e⁻ + Pt(CO)2(PMe3) → Pt(CO)(PMe3)⁺ + CO + 2 e⁻ (L = PMe3, trimethylphosphine)", "note": "ωB97M-V lies 0.41 eV outside the other functionals' range for this value, so the main value is unsure. In smaller compounds of transition metals where it did so, CCSD(T) usually lay towards the others.", "ωB97M-V": 8.1, "PBE0-D3(BJ)": 8.5, "r²SCAN-D4": 8.85, "B2GP-PLYP-D3(BJ)": 8.63}, {"member": "e⁻ + Pt(CO)2(NH3) → Pt(CO)(NH3)⁺ + CO + 2 e⁻ (L = NH3, ammine)", "ωB97M-V": 8.16, "PBE0-D3(BJ)": 8.61, "r²SCAN-D4": 9.01, "B2GP-PLYP-D3(BJ)": 8.73, "CCSD(T)": 8.47}, {"member": "e⁻ + Pt(CO)2(NMe3) → Pt(CO)(NMe3)⁺ + CO + 2 e⁻ (L = NMe3, trimethylamine)", "note": "ωB97M-V lies 0.41 eV outside the other functionals' range for this value, so the main value is unsure. In smaller compounds of transition metals where it did so, CCSD(T) usually lay towards the others.", "ωB97M-V": 7.95, "PBE0-D3(BJ)": 8.36, "r²SCAN-D4": 8.69, "B2GP-PLYP-D3(BJ)": 8.49}, {"member": "e⁻ + Pt(CO)2(py) → Pt(CO)(py)⁺ + CO + 2 e⁻ (L = py, pyridine)", "note": "ωB97M-V lies 0.42 eV outside the other functionals' range for this value, so the main value is unsure. In smaller compounds of transition metals where it did so, CCSD(T) usually lay towards the others.", "ωB97M-V": 7.8, "PBE0-D3(BJ)": 8.22, "r²SCAN-D4": 8.6, "B2GP-PLYP-D3(BJ)": 8.36}, {"member": "e⁻ + Pt(CO)2(NCMe) → Pt(CO)(NCMe)⁺ + CO + 2 e⁻ (L = NCMe, acetonitrile)", "note": "Pt(CO)2(NCMe) has 1 further Pt–C contact at a bonding distance (2.07 Å).", "ωB97M-V": 8.19, "PBE0-D3(BJ)": 8.65, "r²SCAN-D4": 9.05, "B2GP-PLYP-D3(BJ)": 8.7, "CCSD(T)": 8.49}, {"member": "e⁻ + Pt(CO)2(OH2) → Pt(CO)(OH2)⁺ + CO + 2 e⁻ (L = OH2, aqua)", "ωB97M-V": 8.69, "PBE0-D3(BJ)": 9.18, "r²SCAN-D4": 9.56, "B2GP-PLYP-D3(BJ)": 9.28, "CCSD(T)": 9.04}, {"member": "e⁻ + Pt(CO)2(SMe2) → Pt(CO)(SMe2)⁺ + CO + 2 e⁻ (L = SMe2, dimethyl sulfide)", "note": "ωB97M-V lies 0.42 eV outside the other functionals' range for this value, so the main value is unsure. In smaller compounds of transition metals where it did so, CCSD(T) usually lay towards the others.", "ωB97M-V": 8.31, "PBE0-D3(BJ)": 8.73, "r²SCAN-D4": 9.05, "B2GP-PLYP-D3(BJ)": 8.86}], "agreement": {"margin": 0.05, "all methods": {"on_each_member's_sign": {"agree": 14, "disagree": 0}, "on_each_pair's_order": {"agree": 86, "disagree": 1, "too_close_to_tell": 4}}, "PBE0-D3(BJ) against ωB97M-V": {"on_each_member's_sign": {"agree": 14, "disagree": 0}, "on_each_pair's_order": {"agree": 88, "disagree": 0, "too_close_to_tell": 3}, "mean_difference": 0.439, "mean_absolute_difference_as_percent_of_the_mean_size": 5.1, "mean_absolute_difference_in_changes_between_members_as_percent_of_their_mean_size": 6.6}, "r²SCAN-D4 against ωB97M-V": {"on_each_member's_sign": {"agree": 14, "disagree": 0}, "on_each_pair's_order": {"agree": 86, "disagree": 1, "too_close_to_tell": 4}, "mean_difference": 0.791, "mean_absolute_difference_as_percent_of_the_mean_size": 9.2, "mean_absolute_difference_in_changes_between_members_as_percent_of_their_mean_size": 14.0}, "B2GP-PLYP-D3(BJ) against ωB97M-V": {"on_each_member's_sign": {"agree": 14, "disagree": 0}, "on_each_pair's_order": {"agree": 88, "disagree": 0, "too_close_to_tell": 3}, "mean_difference": 0.534, "mean_absolute_difference_as_percent_of_the_mean_size": 6.2, "mean_absolute_difference_in_changes_between_members_as_percent_of_their_mean_size": 5.2}, "CCSD(T) against ωB97M-V": {"on_each_member's_sign": {"agree": 7, "disagree": 0}, "on_each_pair's_order": {"agree": 19, "disagree": 0, "too_close_to_tell": 2}, "mean_difference": 0.293, "mean_absolute_difference_as_percent_of_the_mean_size": 3.4, "mean_absolute_difference_in_changes_between_members_as_percent_of_their_mean_size": 6.4}}}, {"quantity": "the threshold at 0 K of dissociative attachment, with the electron on what remains, in eV"}]}